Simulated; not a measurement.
{"defect": "a dangling bond on Si, backed by two Si and one O", "passivant": "P in place of the Si", "place": "0.5 Å into the Si from interface 4, the lower (001) face of Si under SiO₂", "stack": "HfO₂/SiO₂ on Si(001)", "series": ["one dangling bond's passivants (at H114, a dangling bond on Si, backed by two Si and one O) in a stack of HfO₂/SiO₂ on Si(001), by the passivant", "P in place of the Si on the dangling bonds in a stack of HfO₂/SiO₂ on Si(001)", "P in place of the X (X is the site's own atom), at the dangling bond that H114 leaves in a stack of HfO₂/SiO₂ on Si(001), and in stacks of the same bonding, by the channel's share of Ge"], "model": "The clean cell has 289 atoms and is 10.9 × 10.9 Å in the plane. It repeats 16 Å of Si, 6 Å of amorphous SiO₂, 10 Å of amorphous HfO₂ and 6 Å of amorphous SiO₂, with no vacuum. The cell is a periodic stack of 16 Å of Si(001), at its own r²SCAN lattice in the plane, and 10 Å of amorphous HfO₂, of about 9.5 g/cm³, with 6 Å of amorphous SiO₂ between them on each side. The channel's two faces have 24 Si–O and 4 Si–H bonds, and 2 Si–Si between their own atoms. The film has just enough oxygen to close every shell. The learned potentials NEP89 and PET-MAD melted the film and cooled it over about 160 ps, with restraints that kept the faces' chosen bonds, the layers and a small dipole, and kept it from crystallising. It was chosen from several such quenches for a clean gap and a weak field in the channel, in r²SCAN. r²SCAN made and undid 24 defects in it, to let it settle, and relaxed its atoms and its period. A real interface has many local structures, and this is only one model.", "method": "Plane-wave PAW DFT in our DFT code, with waves that fade out about a cutoff of 510 eV and end at 561, the one k-point (¼, ¼, ¼) and 0.01 eV of Gaussian smearing. The meta-GGA r²SCAN and the screened hybrid HSE06 each relaxed all the atoms, at a fixed lattice. The learned potential PET-MAD, which knows no charge, relaxed 10 starts of the bare defect and 13 with the passivant, and proposed their forms. Rough neutral single points, and then the relaxed states' orbitals, suggested which charges could be stable with the Fermi level between about -1.6 and 2.7 eV on HSE06's scale below. No charge past ±4 was tried, nor past ±2 in a cell that differs from the clean one only by an O atom or an added H. r²SCAN relaxed the likeliest forms, and any that were built by rule, with the charge +1, 0 or −1 when bare and +2, +1, 0 or −2 with the passivant. HSE06 relaxed the lowest of them, and further starts. Each charge's lowest state was then solved again with a free spin and a search for lower electronic states. A charge counts only if it stays at the defect, and its periodic images are removed by this study's own solution of Komsa and Pasquarello's model for layered dielectrics. The single points are only of the charges that HSE06 holds. So small a cell can't show a shallow level. A layer's band edges are calculated apart, in the same functional on a k-mesh, and lined up by the potential at its inner atoms. They are the bulk material's, and lack a thin layer's confinement, though a monolayer's are those of the lone sheet. A crystal's have r²SCAN's shift from spin–orbit coupling, which nothing else has, and a glass's lie in the tails of its bands. No energy has vibrations or temperature.", "known_errors": "Against 10 measured activation energies of H₂'s reaction with dangling bonds and of the H's loss, with zero-point terms, HSE06 was 0.35 eV off on average (16% of their size). That missed our marks, but beat predicting no change between like cases. The others' mean misses were: HISS 0.36 eV (17%), r²SCAN 0.39 eV (18%). At the Si and Ge of a channel, its barriers counted from H₂ in the gas were on average 0.33 eV too low (21%), and its energies to free an H atom 0.48 eV too high (18%). Some of the measured barriers count from H₂ dissolved in the oxide, which could move that first error by 0.1 eV (6%) either way. Those are all in Si, SiGe, SiC or SiO₂, and no other material's, passivant's or step's energy was checked. r²SCAN's anharmonic X–H stretches were on average 2.6% from 12 measured ones, some of them on free surfaces. That failed our check, as it did no better between like cases than predicting no change. Against 10 measured levels of dangling bonds at Si and SiC under SiO₂, HSE06 was 0.58 eV off on average (28% of the gap). That failed our check, as it did no better between like cases than predicting no change. On Si its +1/0 levels were on average 0.31 eV too low (28%), and its 0/−1 levels 0.13 eV too high (12%). On SiC those of a C adatom over a second-layer C, which may not be the measured centre, were 2.01 eV too high (62%). Against 46 measured levels of main-group defects in bulk crystals, placed in the middle of such stacks' channels, HSE06 gave a value for 43, and was 0.13 eV off on average (7% of the gap). That missed our marks, but beat predicting no change between like cases. Against 24 measured levels of transition metals placed likewise, HSE06 was 0.18 eV off on average (13% of the gap). That passed our check. Against 9 measured levels in insulators, which are less surely assigned, HSE06 gave a value for 7, and was 0.54 eV off on average (8% of the insulator's calculated gap), mostly too low. That missed our marks, but beat predicting no change between like cases. Against 36 measured valence offsets at insulators, HSE06 was 0.73 eV off on average (36% of their size), mostly too low. That missed our marks, but beat predicting no change between like cases. HSE06's isotropic hyperfine couplings were a median of 22% from 9 measured ones. That missed our marks, but beat predicting no change between like cases. This stack's HSE06 barrier for holes from Si into amorphous SiO₂, as a mean over its interfaces, is 0.61 eV (14%) under the median of 4 laboratories' measurements. This stack's HSE06 barrier for holes from amorphous HfO₂ into amorphous SiO₂, as a mean over its interfaces, is 0.54 eV (53%) under the median of 2 laboratories' measurements. This stack's HSE06 barrier for electrons from the valence edge of Si into amorphous SiO₂, as a mean over its interfaces, is 0.63 eV (15%) under the median of 2 laboratories' measurements. A 4×4 k-mesh moved r²SCAN's formation energies of seven defects by up to 0.03 eV (about 1%) in a stack on Si that is 12 Å wide, and a Si vacancy's by 0.18 eV (about 5%) in one of 11 Å. The search for forms had one round unless the method says two, and it can miss a lower one, above all in a glass. After one round, a harder search put some charge over 0.1 eV lower in r²SCAN in 18 of 70 random defects, by 0.55 eV on average (19% of those formation energies) and up to 1.3. After two, a third round did so in 8 of 50 others, by 0.47 eV on average (23% of those formation energies) and up to 1.0. A state with fewer than two unpaired electrons had our DFT code's light search for lower electronic states, and its standard one lowered none of 180 such states. In 139 defects, VASP's r²SCAN levels on the same structures differed by 0.02 eV on average (0.8% of the first layer's HSE06 gap). In 73 cases drawn at random, a wider search from another seed found a passivated form over 0.1 eV lower in r²SCAN for 21, by up to 3.44 eV (74% of its binding energy). In 69 cases, VASP's r²SCAN binding energy on the same structures differed by 0.03 eV on average (0.5%).", "notes": ["With the passivant: Other charges were tried only in r²SCAN, which gave none that HSE06 took up. This cell can't show a shallow level."], "conventions": "Edges, levels and orbitals count from each functional's own valence edge of Si, where that layer comes nearest to the bare defect. A built-in field makes that edge vary with depth, which moves any energy that changes the charge. A binding energy is what it takes to remove the passivant, and a reaction energy is negative where passivation gives energy off. A solid element has its r²SCAN structure, a dense k-mesh, and no spin unless it's Cr, Mn, Fe, Co or Ni. An energy at an edge or at mid-gap has the Fermi level there in Si, and each defect in its lowest held charge. Atoms keep their numbers in the clean stack, added ones follow those, and z runs across the layers. Each near atom is at its periodic image nearest the defect, so a bond may cross the cell's edge. An IAO charge is an atom's charge in our DFT code's intrinsic atomic orbitals.", "band_edges_eV": {"HSE06": {"Si": {"valence": 0.0, "conduction": 1.13}, "amorphous HfO₂": {"valence": -3.22, "conduction": 2.34}, "amorphous SiO₂": {"valence": -3.77, "conduction": 3.7}}, "HISS": {"Si": {"valence": 0.0, "conduction": 1.41}, "amorphous HfO₂": {"valence": -3.63, "conduction": 2.73}, "amorphous SiO₂": {"valence": -4.29, "conduction": 4.25}}, "TASK": {"Si": {"valence": 0.0, "conduction": 1.0}, "amorphous HfO₂": {"valence": -2.97, "conduction": 2.35}, "amorphous SiO₂": {"valence": -3.56, "conduction": 4.93}}, "r²SCAN": {"Si": {"valence": 0.0, "conduction": 0.76}, "amorphous HfO₂": {"valence": -2.72, "conduction": 1.73}, "amorphous SiO₂": {"valence": -3.18, "conduction": 3.18}}, "G₀W₀ from HSE06, in the bulk crystal, on HSE06's scale, with no like correction to the defect's levels": {"known_error": "G₀W₀'s edges aren't shown to be better than the hybrids'. It has no vertex terms or vibrations, its gap of Si is 1.41 eV, or 26% over the 1.12 measured at room temperature, and a start from r²SCAN made seven crystals' gaps 6 to 15% narrower.", "Si": {"valence": -0.55, "conduction": 0.86}}}, "reaction_energy_at_mid-gap_eV": {"exchanging atoms with black P and Si": {"HSE06": -0.43, "HISS": -0.4, "r²SCAN": -0.33}}, "effect on the gap of Si": {"bare, it has a deep level in the gap; with the passivant, it is neutral across the gap": ["HSE06", "HISS"], "bare, it is neutral across the gap; with the passivant, it is neutral across the gap": ["r²SCAN"]}, "lowest_held_charges_as_the_Fermi_level_rises_through_that_gap": {"bare": {"HSE06": ["+1", "0", "−1"], "HISS": ["+1", "0"], "TASK": ["0", "−1"], "r²SCAN": ["0"]}, "passivated": {"HSE06": ["0"], "HISS": ["0"], "r²SCAN": ["0"]}}, "charge_transition_levels_eV": {"bare": {"+1/0": {"HSE06": 0.24, "HISS": 0.35, "TASK": -0.19, "r²SCAN": -0.03}, "0/−1": {"HSE06": 1.09, "HISS": 1.45, "TASK": 0.81, "r²SCAN": 0.84}}, "passivated": "No deep level was found."}, "agreement_of_the_functionals": {"all_give_the_reaction_with_the_elements_one_sign": true, "all_give_one_effect_on_the_gap": false}, "bare_at_mid-gap_in_HSE06": [{"charge": "0", "net_spin_moment_mu_B": 1, "atoms": [{"atom": "Si4", "bonds_angstrom": {"O110": 1.639, "Si10": 2.335, "Si15": 2.344}, "bond_angles_degrees": [103.5, 103.7, 115.3], "iao_charge": 0.53, "iao_charge_in_the_clean_stack": 0.7}], "largest_move_of_a_host_atom_angstrom": {"within 5 Å": 0.03, "beyond": 0.01}, "hirshfeld_spins": {"Si4": 0.59}, "hyperfine_couplings_MHz": [{"atom": "Si4", "isotope": "Si-29", "isotropic": -445.8, "principal_values": [-576.1, -382.0, -379.4]}, {"atom": "Si15", "isotope": "Si-29", "isotropic": -39.5, "principal_values": [-52.4, -34.1, -32.2]}, {"atom": "Si10", "isotope": "Si-29", "isotropic": -35.4, "principal_values": [-52.0, -27.9, -26.2]}, {"atom": "O110", "isotope": "O-17", "isotropic": -28.4, "principal_values": [-45.4, -20.3, -19.6]}], "localised_orbitals": [{"eV": -0.21, "spin": "up", "filling": 1.0, "share_on_the_near_atoms": 0.72, "largest_shares": {"Si4": 0.39, "Si10": 0.07, "Si15": 0.07}}, {"eV": 1.5, "spin": "down", "filling": 0.0, "share_on_the_near_atoms": 0.47, "largest_shares": {"Si4": 0.22, "Si10": 0.05, "Si15": 0.05}}], "included_correction_for_periodic_images_eV": 0.0}], "passivated_in_HSE06": [{"charge": "0", "net_spin_moment_mu_B": 0, "atoms": [{"atom": "P290", "bonds_angstrom": {"O110": 1.634, "Si10": 2.305, "Si15": 2.312}, "bond_angles_degrees": [99.0, 99.3, 108.2], "iao_charge": 0.36}], "new_bonds_angstrom": {"Si10–P290": 2.31, "Si15–P290": 2.31, "O110–P290": 1.63}, "largest_move_of_a_host_atom_angstrom": {"within 5 Å": 0.1, "beyond": 0.04}, "included_correction_for_periodic_images_eV": 0.0, "near_atoms_angstrom": {"P290": [0.0, 0.0, 0.0], "O110": [-1.11, -1.15, -0.34], "Si10": [-1.3, 1.39, 1.3], "Si15": [1.37, -1.22, 1.4], "Si3": [-2.14, -2.37, 0.06], "Si19": [-2.66, 0.06, 2.68], "Si18": [0.1, 2.79, 2.64], "Si7": [2.98, -2.45, 0.17], "Si20": [0.15, -2.66, 2.8], "Si23": [2.83, 0.12, 2.7], "Si1": [-2.55, 3.1, 0.09], "O115": [2.9, 2.59, -1.2], "O113": [-2.33, -3.12, -1.36], "O155": [-1.83, -1.42, -3.46], "O117": [2.59, -3.07, -1.29], "Si11": [-3.94, -1.31, 1.21], "O108": [4.12, -1.33, -0.1]}}], "charges_tried_and_not_held_with_the_passivant": {"r²SCAN": {"+2": "a hole lay in the stack's own filled states, wholly or in part", "+1": "a hole lay in the stack's own filled states, wholly or in part", "−2": "an electron lay in the stack's own empty states, wholly or in part"}}, "run_times": ["r²SCAN relaxation in our DFT code, 14 runs (288 to 289 atoms): 156 to 1,029 s each on 16 vCPUs (AMD EPYC, Intel Xeon, Intel Xeon 6975P-C).", "search of the defect's forms with the learned potential PET-MAD, 2 runs (288 atoms): 217 to 271 s each on 16 vCPUs (AMD EPYC).", "r²SCAN single point with a search for lower states in our DFT code, 4 runs (288 to 289 atoms): 178 to 236 s each on 32 vCPUs (AMD EPYC).", "r²SCAN rough single points on the proposed forms in our DFT code, 2 runs (288 atoms): 101 to 213 s each on 16 vCPUs (AMD EPYC).", "HSE06 relaxation in our DFT code, 2 runs (288 to 289 atoms): 438 to 481 s each on 32 vCPUs (AMD EPYC).", "HSE06 single point with a search for lower states in our DFT code, 3 runs (288 to 289 atoms): 65 to 78 s each on one H100.", "HSE06 relaxation in our DFT code, 2 runs (288 atoms): 23 s each on one H200.", "HSE06 relaxation in our DFT code (288 atoms): 43 s on one H100.", "HSE06 single point with a search for lower states in our DFT code, 2 runs (288 atoms): 70 s each on one H200.", "HISS single point with a search for lower states in our DFT code, 4 runs (288 to 289 atoms): 90 to 111 s each on one H200.", "TASK single point with a search for lower states in our DFT code, 4 runs (288 to 289 atoms): 183 to 395 s each on 32 vCPUs (AMD EPYC).", "r²SCAN single point with a search for lower states in our DFT code (288 atoms): 21 s on one H100.", "HISS single point with a search for lower states in our DFT code (288 atoms): 106 s on one H100."]}